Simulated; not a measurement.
{"film": "amorphous In–Ga–Zn oxide (In:Ga:Zn = 1:1:2)", "defect": "one added H", "method": "Plane-wave PAW DFT in VASP 6.6.1, with the potentials In_d, Ga_d_GW, Zn, O and H, at 450 eV, in a periodic amorphous cell of about 72 metal atoms, made self-consistent at the one k-point (¼, ¼, ¼). Each run begins with a rough one in PBEsol, which in a charged cell gives a BRMIX warning, as it starts from neutral atoms. Every run is a single point at a structure that r²SCAN relaxed in our DFT code, in a cell that a learned potential had quenched. A defect's structure is a minimum from a search about one site. It needn't be the lowest there, nor its charge the stable one. The cell has one defect for about 100 O, and a uniform background cancels any charge. Its O are matched to the perfect film's by the least movement, which also names any vacant site, and a distance from the defect is from the nearest of that site and its H. The O K edge is the absorption of X-rays by one O's 1s electron, in the dipole approximation, as the mean of three polarisations. The cell is made self-consistent, without spin, with a whole 1s electron or half of one taken from that O and from the cell, in the meta-GGA r²SCAN or LAK. With that density held, the empty levels are found at four special k-points. A line's energy is its level, plus the cost in total energy of the whole hole in the same functional, plus one constant for each method, which puts crystalline ZnO's highest peak at 537.6 eV, the median of seven published spectra, which span 1.1 eV. Lines are Gaussians, 1 eV wide at half height, and there are no vibrations or excitations of a second electron. Everything is for 528 to 548 eV. The edge is where the cross-section first reaches 0.25 Mb, the mean energy is weighted by it, and a peak is a maximum that stands out by 3% of the highest. An initial-state shift is the depth of r²SCAN's 1s level with no hole, less the mean in the perfect cell. For that, the levels of the half of the atoms that lie furthest from the defect are aligned with the perfect cell's. The O is the hydroxyl's, or at a vacancy the one within 4 Å whose level the vacancy changes most, up or down. It's compared with the O at the same site of the perfect film. A film's spectrum would be the mean over all its O. The initial-state shifts aren't corrected for the charged defect's periodic images or background. In, Ga and Zn count as bonded to O within 2.65, 2.35 and 2.5 Å, and to H within 2.45, 2.2 and 2.25, and H to O within 1.3.", "film's_making": "The film is modelled by 8 cubic, periodic and stoichiometric cells of 162 atoms, with no surface and no hydrogen of their own. A learned potential cooled each from a melt, at 30 K/ps from 1,900 to 700 K, at no pressure. Most compositions were cooled more slowly, but those like this one then tend to crystallise. r²SCAN relaxed the cells to zero pressure, though a cube keeps a shear stress of about 1 GPa, and aged them: it put a vacancy (neutral, and +2) or a proton at each O, or a hydride beside each metal atom, relaxed, undid that and relaxed again, and kept any form that was over 0.04 eV lower with no O–O or metal–metal bond. A wider search can still find lower ones. A sputtered or ALD film isn't made so, and its structure may differ.", "known_errors": "At three sites in r²SCAN with a whole hole, a 3×3×3 mesh in place of the four k-points changed the cross-section by 1% on average, and moved the edge and peaks by at most 0.1 eV, though a faint peak can come or go. No larger cell was tried, and no second code has repeated a spectrum.", "lab_check": "Six measured peaks of crystalline β-Ga₂O₃, In₂O₃ and Mg(OH)₂ were compared with our nearest ones. On the scale that we had fixed beforehand, from the highest peaks of ZnO and MgO, r²SCAN's with a whole hole were 1.0 eV off on average, or 30% of the peaks' spacing, which misses our bar of 15%. That matched different peaks of MgO, so after seeing the spectra we set the scale here on ZnO alone. On it the miss is 0.5 eV (15%) with a whole hole in either functional, which is no fresh test. Half a hole does as well on the oxides, but gives no separate first peak in the hydroxide. The heights weren't checked, and we found no measured spectrum of a film like these or of a defect.", "series": "O K edges: added H atoms in amorphous In–Ga–Zn oxide (In:Ga:Zn = 1:1:2)", "cell": {"name": "cell 7, site 125", "atoms_with_no_defect": "In18 Ga18 Zn36 O90", "side_Å": 12.91, "film's_density_g/cm³": 5.67}, "charge": "+1", "hydrogen_is": "a hydroxyl", "atoms_within_4_Å_of_the_defect_or_described_below,_by_their_numbers_in_this_cell,_xyz_in_Å": "H 162: 0.00 0.00 0.00; O 120: -0.04 0.26 0.98; O 135: -0.34 -0.57 -1.46; Ga 29: 1.29 1.26 1.78; O 109: -2.17 -1.16 0.99; In 2: -0.22 -1.67 2.07; Zn 37: -2.12 0.81 1.46; Zn 68: -2.24 -1.14 -1.02; Zn 45: -0.27 0.78 -2.78; Ga 25: 0.28 -2.25 -2.06; O 97: 2.52 1.77 0.59; O 125: 1.82 -1.86 1.77; O 92: -2.16 2.46 0.45; O 156: 0.24 2.53 -2.23; O 138: -1.46 -2.92 -1.43; O 105: 0.38 2.88 2.17; In 3: 1.61 3.24 -0.66; O 74: 1.34 -3.28 -1.01; O 134: 1.10 0.61 3.51", "O": "atom 120", "is": "a hydroxyl's O", "neighbours_(and_how_many_O_each_metal_has)": "Ga at 1.85 Å (4 O), Zn at 2.20 Å (4 O), In at 2.22 Å (5 O); H at 1.015 Å", "from_the_defect_Å": 1.01, "in_the_perfect_film": "Ga at 1.79 Å (4 O), Zn at 2.05 Å (4 O), In at 2.15 Å (5 O), Zn at 2.39 Å (4 O)", "moved_from_there_Å": 0.11, "initial-state_shift_in_r²SCAN_eV": 0.9, "of_which_the_change_from_the_perfect_film_eV": 1.37, "absorption_in_the_perfect_film": {"cross-section_in_Mb_at_every_0.5_eV_from_528_eV": {"r²SCAN, whole hole": "0.00 0.00 0.00 0.00 0.01 0.04 0.11 0.26 0.47 0.64 0.68 0.64 0.69 0.77 0.78 0.75 0.74 0.73 0.72 0.71 0.77 0.84 0.75 0.63 0.58 0.54 0.51 0.49 0.47 0.46 0.45 0.40 0.36 0.33 0.33 0.33 0.34 0.36 0.40 0.40 0.38", "r²SCAN, half a hole": "0.00 0.00 0.00 0.01 0.03 0.07 0.16 0.31 0.48 0.62 0.62 0.60 0.66 0.75 0.81 0.83 0.82 0.81 0.81 0.81 0.95 1.03 0.92 0.84 0.75 0.68 0.66 0.64 0.62 0.60 0.54 0.48 0.43 0.41 0.40 0.39 0.41 0.46 0.46 0.44 0.44", "LAK, whole hole": "0.00 0.00 0.00 0.00 0.01 0.05 0.13 0.30 0.51 0.63 0.60 0.59 0.69 0.76 0.76 0.73 0.73 0.72 0.71 0.70 0.76 0.78 0.69 0.60 0.56 0.52 0.49 0.47 0.45 0.45 0.42 0.38 0.36 0.33 0.33 0.34 0.35 0.37 0.39 0.38 0.37"}, "peaks_in_eV_(and_Mb)": {"r²SCAN, whole hole": "532.8 (0.69), 534.8 (0.79), 538.5 (0.84)", "r²SCAN, half a hole": "532.7 (0.64), 535.6 (0.83), 538.4 (1.03)", "LAK, whole hole": "532.6 (0.63), 534.7 (0.77), 538.3 (0.79)"}, "edge_eV": {"r²SCAN, whole hole": 531.48, "r²SCAN, half a hole": 531.32, "LAK, whole hole": 531.37}, "mean_energy_eV": {"r²SCAN, whole hole": 538.64, "r²SCAN, half a hole": 538.91, "LAK, whole hole": 538.61}}, "absorption_with_the_defect": {"cross-section_in_Mb_at_every_0.5_eV_from_528_eV": {"r²SCAN, whole hole": "0.00 0.00 0.00 0.00 0.00 0.00 0.00 0.00 0.01 0.04 0.13 0.29 0.44 0.51 0.51 0.52 0.58 0.67 0.76 0.82 0.81 0.99 1.50 1.79 1.46 1.02 0.80 0.72 0.71 0.65 0.50 0.41 0.40 0.41 0.38 0.37 0.40 0.40 0.37 0.35 0.33", "r²SCAN, half a hole": "0.00 0.00 0.00 0.00 0.00 0.00 0.00 0.01 0.03 0.08 0.19 0.32 0.42 0.45 0.44 0.45 0.48 0.57 0.67 0.65 0.61 0.72 0.95 1.24 1.47 1.41 1.23 1.19 1.23 1.10 0.86 0.69 0.62 0.55 0.50 0.53 0.54 0.50 0.46 0.44 0.43", "LAK, whole hole": "0.00 0.00 0.00 0.00 0.00 0.00 0.00 0.00 0.01 0.04 0.13 0.29 0.43 0.49 0.49 0.53 0.62 0.69 0.75 0.80 0.80 1.02 1.48 1.64 1.33 0.96 0.79 0.71 0.68 0.64 0.51 0.41 0.39 0.40 0.39 0.37 0.39 0.39 0.36 0.35 0.34"}, "peaks_in_eV_(and_Mb)": {"r²SCAN, whole hole": "539.4 (1.79)", "r²SCAN, half a hole": "537.1 (0.68), 540.1 (1.48), 541.9 (1.23)", "LAK, whole hole": "539.4 (1.66)"}, "edge_eV": {"r²SCAN, whole hole": 533.37, "r²SCAN, half a hole": 533.24, "LAK, whole hole": 533.38}, "mean_energy_eV": {"r²SCAN, whole hole": 539.97, "r²SCAN, half a hole": 540.65, "LAK, whole hole": 539.96}}, "change_from_the_perfect_film_eV": {"edge": {"r²SCAN, whole hole": 1.9, "r²SCAN, half a hole": 1.92, "LAK, whole hole": 2.01}, "mean energy": {"r²SCAN, whole hole": 1.32, "r²SCAN, half a hole": 1.74, "LAK, whole hole": 1.35}}, "run_times": ["r²SCAN ground state, with core levels and field gradients, in VASP, 2 runs (162 to 163 atoms): 710 to 744 s each on 16 vCPUs (AMD EPYC).", "r²SCAN single point with a core hole, and its absorption at that density, in VASP, 2 runs (162 to 163 atoms): 1,703 to 2,222 s each on 16 vCPUs (AMD EPYC, Intel Xeon).", "r²SCAN single point with half a core hole, and its absorption at that density, in VASP, 2 runs (162 to 163 atoms): 2,141 to 2,315 s each on 16 vCPUs (AMD EPYC, Intel Xeon).", "LAK single point with a core hole, and its absorption at that density, in VASP, 2 runs (162 to 163 atoms): 2,225 to 2,732 s each on 16 vCPUs (AMD EPYC, Intel Xeon).", "LAK ground state, with core levels and field gradients, in VASP, 2 runs (162 to 163 atoms): 796 to 928 s each on 16 vCPUs (AMD EPYC)."]}